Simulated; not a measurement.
{"formula": "Ca4Al5Ge6", "space_group": "Cmc2_1", "property": "orbital make-up of the electronic states", "method": {"name": "r²SCAN, with Löwdin's projections of the states", "program": "our DFT code", "known_error": "In our tests on 61 crystals, our DFT code and VASP agreed within 0.05 eV on a centre and 1 point on a share nine times in ten, but another choice of orbitals often changes a share by 10 to 60% of itself, and typically moves a centre by 0.1 eV, or by 0.3 for an early metal's d and 0.7 for a metal's p."}, "notes": ["Our DFT code projects the states on free atoms' orbitals, made orthogonal by Löwdin's method, and our own script averages over energy, so counts and shares are approximate.", "A shell's centre is the mean energy of the middle 80% of its filled states, over all its element's atoms, and its marks are the means around their 10% and 90% points. Its count includes its share of the bonds, so a formally empty shell has one too.", "Energies are from the Fermi level, and states are counted down to −17 eV. A shell may have gaps between its marks, so its centre is a mean and needn't be a level. Weight in a distant band can pull a mark far out, and the centre too.", "Densities of states are of both spins, and are converged to about 5%, except beside narrow peaks and in dips. Those at the Fermi level are averaged over about 0.1 eV, so beside a steep edge they take in its tail.", "The rest of the states lies in shells that aren't named, such as most elements' outer s, or in no orbital, as between the atoms. Most metals' empty p shells aren't projected on, so their neighbours' counts and shares take in part of that weight.", "The empty d shell of Ca is projected on for the shares, and not for the counts.", "The d shell of Ca is wide enough to take in part of the neighbours' states, so its weight at the Fermi level can be too high."], "values": {"filled_shells": {"Al 3p": {"electrons_per_atom": 2.0, "centre_eV": -4.9, "lower_mark_eV": -10.1, "upper_mark_eV": -1.7}, "Ge 4s": {"electrons_per_atom": 1.4, "centre_eV": -8.93, "lower_mark_eV": -10.9, "upper_mark_eV": -3.9}, "Ge 4p": {"electrons_per_atom": 3.5, "centre_eV": -3.08, "lower_mark_eV": -6.2, "upper_mark_eV": -1.2}}, "states_at_the_fermi_level_per_eV_per_atom": 0.2, "mean_states_per_eV_per_atom_in_ranges_from_the_fermi_level": {"−1.5 to 0 eV": 0.23, "−0.3 to 0 eV": 0.18, "0 to 0.3 eV": 0.26, "0 to 1.5 eV": 0.41}, "shares_at_the_fermi_level_percent": {"Ge 4p": 23, "Al 3p": 23, "Ca 3d": 19, "Ge 4s": 10, "the rest": 24}, "states_at_the_fermi_level_per_eV_per_atom_of_its_element": {"Ca 3d": 0.14, "Al 3p": 0.14, "Ge 4s": 0.047, "Ge 4p": 0.11}}, "structure": {"cell": {"a": 4.378, "b": 19, "c": 15.547}, "sites": [["Ca", "4a", 0, 0.0059, 0], ["Ca", "4a", 0, 0.0277, 0.2717], ["Ca", "4a", 0, 0.1694, 0.8099], ["Ca", "4a", 0, 0.1761, 0.4456], ["Al", "4a", 0, 0.1446, 0.1305], ["Al", "4a", 0, 0.2978, 0.1286], ["Al", "4a", 0, 0.3485, 0.7682], ["Al", "4a", 0, 0.3557, 0.4868], ["Al", "4a", 0, 0.4329, 0.1854], ["Ge", "4a", 0, 0.1197, 0.6235], ["Ge", "4a", 0, 0.217, 0.9955], ["Ge", "4a", 0, 0.2227, 0.2627], ["Ge", "4a", 0, 0.4293, 0.8997], ["Ge", "4a", 0, 0.4322, 0.631], ["Ge", "4a", 0, 0.441, 0.356]], "relaxed_in": "r²SCAN", "starting_structure": "a calculated one from the Alexandria database"}, "ground_state": {"method": "r²SCAN", "program": "our DFT code", "energy_above_hull_meV_per_atom": 71, "magnetic_order": "none"}, "notes_on_the_results": {"notes": ["Within 1.5 eV of the Fermi level the density of states, per eV and atom and averaged over about 0.1 eV, is highest (0.56) at the upper end of that range. Within 1.5 eV of the Fermi level it is lowest (0.12) at −0.40 eV."]}, "run_times": {"this_property": ["Our DFT code, r²SCAN single point with density of states, 2 runs (30 atoms, 192 k-points, 1,280-point k-mesh for the density of states): 5.6 to 14 min each on 16 vCPUs.", "Of these, the runs added for the analysis of the shells (methods run: r²SCAN) used 3.7 vCPU-hours.", "Of these, the runs added for the analysis of the Fermi level (methods run: r²SCAN) used 90 vCPU-minutes.", "A calculation may also rest on runs that weren't added for it."]}}